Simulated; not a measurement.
{"formula": "K4P2O7", "space_group": "P6_3/mmc", "property": "band gap", "method": {"name": "HSE06, without phonons or spin–orbit coupling, but for the values that name the coupling", "program": "dft"}, "notes": ["The remaining notes are on the crystal's structure and ground state.", "A real form can lie above another if it is made at high pressure or temperature. DFT can also misrank two forms, as r²SCAN puts rutile above anatase, and hcp Co above bcc."], "caution": "The crystal's structure or ground state is in some doubt; see the notes after the results.", "values": {"band_gap_eV": 5.43, "gap_type": "direct", "valence_top_at": "Γ", "conduction_bottom_at": "Γ", "least_direct_gap_eV": 5.43, "band_gap_with_spin_orbit_eV": 5.43}, "structure": {"cell": {"a": 5.917, "c": 14.882}, "sites": [["K", "2a", 0, 0, 0], ["K", "2b", 0, 0, 0.25], ["K", "4f", "1/3", "2/3", 0.5794], ["P", "4f", "1/3", "2/3", 0.1421], ["O", "2c", "1/3", "2/3", 0.25], ["O", "12k", 0.1909, 0.3818, 0.1136]], "relaxed_in": "r²SCAN", "starting_structure": "a measured one from the Crystallography Open Database"}, "ground_state": {"method": "r²SCAN", "program": "dft", "energy_above_hull_meV_per_atom": 23, "band_gap_eV": 4.42, "magnetic_order": "none"}, "notes_on_the_results": {"notes": ["Spin–orbit coupling doesn't change the gap in r²SCAN on this structure, and so is taken not to change HSE06's.", "The remaining notes are on the crystal's structure and ground state.", "The crystal lies 23 meV per atom above another structure of this formula, one built by analogy with a form of K₃LiP₂O₇, in space group C2."], "on_the_method": {"known_error": "In our tests on crystals other than halides to which it gave 4 to 6 eV, HSE06 missed 14 measured band gaps by 0.4 eV on average, nearly always too narrow, and 28 edges of absorption by as much, either way."}}, "run_times": {"this_property": ["HSE06 single point with band energies (26 atoms, 32 k-points, bands at 2 k-points): 37 s on 16 vCPUs (AMD EPYC).", "r²SCAN+SOC single point with band energies (26 atoms, 32 k-points, with a search for the band edges over many further k-points): 18 s on 16 vCPUs (AMD EPYC).", "Together these used 15 vCPU-minutes.", "Of these, the runs added for a study of the band edges with spin–orbit coupling (methods run: r²SCAN+SOC) used 4.8 vCPU-minutes.", "A calculation may also rest on runs that weren't added for it."]}}